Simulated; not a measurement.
{"formula": "Cr2SiO4", "space_group": "Fddd", "property": "the elastic constants, and the bulk, shear and Young's moduli, in a hybrid", "method": {"name": "small strains in a hybrid, starting from the crystal as relaxed in HSEsol", "program": "dft", "run_in": "HSEsol", "as_run": ["The DFT code strained the relaxed crystal in HSEsol. Its stresses aren't corrected for its coarse k-mesh, since we make no such correction for a magnetic insulator."], "by_quantity": ["bulk modulus: HSEsol, Hill's mean"], "in_general": "The crystal is strained slightly along each independent direction, in the hybrid that relaxed it and its own magnetic order. Each cell's atoms are relaxed on a coarse k-mesh, and r²SCAN's change of stress on a fine one corrects for that, except in a magnetic or correlated insulator, or where a strain nearly closes r²SCAN's gap. The moduli are Hill's means at 0 K. The DFT code relaxes the crystal and each strained cell's atoms, and gives the stresses. Our own scripts combine them and fit the constants."}, "notes": ["The DFT code strained the relaxed crystal in HSEsol. Its stresses aren't corrected for its coarse k-mesh, since we make no such correction for a magnetic insulator."], "caution": "Some of these results are doubtful; see the notes after them.", "values": {"bulk_modulus_in_GPa": 118, "shear_modulus_in_GPa": 68, "Young's_modulus_in_GPa": 171}, "structure": {"origin_choice": 2, "cell": {"a": 5.631, "b": 9.65, "c": 11.065}, "sites": [["Cr", "16f", 0.125, 0.4836, 0.125], ["Si", "8a", 0.125, 0.125, 0.125], ["O", "32h", 0.045, 0.2707, 0.451]], "relaxed_in": "HSEsol", "starting_structure": "a measured one from the Crystallography Open Database"}, "notes_on_the_results": {"notes": ["Elastic constants in GPa (atoms relaxed under strains of about 1%, x along a and y in the plane of a and b): C₁₁ = 323, C₁₂ = 54.9, C₁₃ = 152, C₂₂ = 94.2, C₂₃ = 44.5, C₃₃ = 428, C₄₄ = 34.1, C₅₅ = 97.6, C₆₆ = 60.5.", "A polycrystal, by Hill's mean: bulk modulus 118 GPa, shear modulus 68.1 GPa, Young's modulus 171 GPa, Poisson's ratio 0.26. The crystal is so anisotropic that the mean is only a rough guide, since Reuss's and Voigt's bounds put the bulk modulus between 86.6 and 150 GPa."]}, "run_times": {"this_calculation": ["HSEsol relaxation in a fixed cell for the elastic constants, 7 runs (14 atoms, 32 k-points, spin-polarised): from 2.8 min (3 steps) to 6.2 min (7 steps) on 16 vCPUs, summing to 35 min."]}}